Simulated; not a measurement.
{"formula": "NiMn2Ti3(PO4)6", "space_group": "R3", "property": "surface energy and band edges", "of": {"face": "(1 1 -2 6)", "terminations": ["half a plane of O, with O at 0.24 Å, O (out of P2O) at 0.34 Å, 2 Ti at 0.50 Å, MnPO3 (out of Mn2PO3) at 0.70 Å, 2 P (out of P2O) at 1.41 Å, 3 O (out of 4 O) at 1.75 Å and O at 1.97 Å beneath it as cut", "O (out of 4 O), with O at 0.17 Å, O (out of P2O) at 0.29 Å, NiTiPO4 at 0.58 Å, Mn (out of Mn2PO3) at 0.94 Å, 2 P (out of P2O) at 1.41 Å, half a plane of O at 1.74 Å and 2 O at 1.92 Å beneath it as cut"]}, "method": {"name": "r²SCAN+U (U = 2.4 eV on Ni, 1.7 eV on Mn and 1.4 eV on Ti) on a slab", "program": "dft"}, "notes": ["The cut isn't flat, but goes round some atoms.", "The cut breaks 6.1 Mn–O (2.16 to 2.27 Å), 5.5 Ti–O (2.01 to 2.07 Å) and 1.8 Ni–O (2.10 Å) bonds per nm², for the two new faces together.", "The slab's two sides differ, so its energy and stress are their means, and any pair of numbers is in the order of the terminations.", "With a U, the d or f electrons at a face may have several states, and no other was sought.", "The slab is bare and stoichiometric. A learned potential (PET-OMat) chose its cut.", "The remaining notes are on the crystal's structure and ground state.", "In our tests on oxides, the gap in r²SCAN with a U missed measured ones by 0.5 eV on average, and was about as often too wide as too narrow.", "r²SCAN+U can choose the wrong magnetic order, or give one to a crystal that really has none."], "caution": "Some of these results are doubtful; see the notes after them.", "values": {"mean_surface_energy_J_per_m2": null, "ionisation_energy_eV": null, "electron_affinity_eV": null}, "structure": {"cell": {"a": 8.566, "c": 20.934}, "sites": [["Ni", "3a", 0, 0, 0.0019], ["Mn", "3a", 0, 0, 0.1403], ["Mn", "3a", 0, 0, 0.6426], ["Ti", "3a", 0, 0, 0.2872], ["Ti", "3a", 0, 0, 0.4977], ["Ti", "3a", 0, 0, 0.7906], ["P", "9b", 0.0003, 0.2932, 0.8961], ["P", "9b", 0.0028, 0.7085, 0.3935], ["O", "9b", -0.0006, 0.1879, 0.8355], ["O", "9b", 0.0035, 0.8117, 0.3331], ["O", "9b", 0.0224, 0.8256, 0.4518], ["O", "9b", 0.0048, 0.1771, 0.5616], ["O", "9b", 0.0292, 0.8339, 0.069], ["O", "9b", 0.1362, 0.4587, 0.6231], ["O", "9b", 0.1736, 0.4804, 0.8888], ["O", "9b", 0.1709, 0.6868, 0.3884]], "relaxed_in": "r²SCAN+U (U = 2.4 eV on Ni, 1.7 eV on Mn and 1.4 eV on Ti)", "starting_structure": "a calculated one from the Materials Project", "slab": {"atoms": 216, "thickness_A": 16.2, "surface_cell": {"a": 12.11, "b": 14.83, "gamma": 66.0}}}, "ground_state": {"method": "r²SCAN+U", "program": "dft", "energy_above_hull_meV_per_atom": 12, "magnetic_order": "ferromagnetic", "kind_of_order_is_decided_in_this_method": false}, "notes_on_the_results": {"notes": ["As cut, the slab has an electric field inside, from a polar cut or from charge that passes between its sides, and it wasn't relaxed. Another termination of this face needn't have one. Such a field tilts a slab's levels, and makes its energy depend on its thickness. So its figures are unreliable, and none is given as a value.", "The remaining notes are on the crystal's structure and ground state.", "The magnetic order is undecided, since the lowest states are too close to rank with confidence."], "on_the_method": {"known_error": "None applies, since it gives no value."}}, "run_times": {"this_property": ["The learned potential PET-OMat, first guess at the structure, which DFT may not use (36 atoms): 15 s on 4 vCPUs (AMD EPYC).", "The learned potential PET-OMat, screening and relaxations of candidate slabs, 11 runs: from 7 s (at most 96 atoms) to 24 min (at most 200 atoms, 12 faces) on 16 vCPUs (AMD EPYC), summing to 56 min.", "r²SCAN+U single point, 23 runs (spin-polarised): from 25 s (36 atoms, 36 k-points) to 32 min (216 atoms, 6 k-points, cell with vacuum) on 16 vCPUs, summing to 2.6 h.", "r²SCAN+U single point, 7 runs (spin-polarised, cell with vacuum): from 24 min to 64 min (both of those: 180 atoms, 28 k-points) on 32 vCPUs (Intel Xeon), summing to 5.4 h.", "r²SCAN+U relaxation in a fixed cell, 2 runs (spin-polarised, cell with vacuum): 2.5 min (108 atoms, 4 k-points, 7 steps) and 24 min (180 atoms, 6 k-points, 9 steps) on 16 vCPUs (AMD EPYC).", "r²SCAN+U relaxation in a fixed cell (180 atoms, 15 k-points, spin-polarised, cell with vacuum, 3 steps): 19 min on 32 vCPUs (Intel Xeon).", "r²SCAN+U single point with band energies (180 atoms, 28 k-points, bands at 17 k-points, spin-polarised, cell with vacuum): 48 min on 32 vCPUs (Intel Xeon).", "r²SCAN+U single point with band energies (36 atoms, 16 k-points, bands at 1 k-point, spin-polarised): 28 s on 4 vCPUs (AMD EPYC).", "HSE06 single point with band energies (36 atoms, 16 k-points, bands at 2 k-points, spin-polarised): 1.9 min on 16 vCPUs (AMD EPYC).", "HSE06 single point (108 atoms, 6 k-points, spin-polarised, cell with vacuum): 49 min on 16 vCPUs (Intel Xeon).", "Together these used 285 vCPU-hours.", "These runs were for 7 cuts of its faces together."]}}